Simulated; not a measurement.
{"formula": "Tl2SrNb2O7", "space_group": "C2/m", "property": "effective masses", "method": {"name": "r²SCAN+rVV10 without spin–orbit coupling or phonons, as the bare bands' conductivity masses, averaged over each edge's carriers at 300 K", "program": "The DFT code and BoltzTraP2 26.3.1", "known_error": "In our tests against HSE06 with spin–orbit coupling, r²SCAN's mean masses were 8% off for the electrons of 12 semiconductors and 13% off for the holes of nine, which were mostly too light."}, "notes": ["A carrier's mass is the harmonic mean over directions.", "The distance to the next band is the least at one k-point, among the states within 0.1 eV of the edge.", "Values are capped at 50 mₑ. A heavier mass is only rough, and the interpolation's noise can make it far too light.", "Coordinates of k are in the reciprocal axes of the conventional cell.", "The remaining notes are on the crystal's structure and ground state.", "The gap in r²SCAN+rVV10 is typically 20 to 30% too narrow, by our tests."], "values": {"electron_mass_mₑ": 0.62, "electron_masses_by_direction_mₑ": {"along a": 0.39, "along b": 0.45, "normal to the ab plane": "over 50"}, "electron_density_of_states_mass_mₑ": 1.3, "effective_density_of_conduction_states_at_300_K_per_cm3": 3.9e+19, "conduction_bottom_at": "Γ", "distance_to_the_next_conduction_band_eV": 0.09, "hole_mass_mₑ": 1.1, "hole_masses_by_direction_mₑ": {"along a": 0.89, "along b": 1.2, "normal to the ab plane": 1.2}, "hole_density_of_states_mass_mₑ": 1.7, "effective_density_of_valence_states_at_300_K_per_cm3": 5.8e+19, "valence_top_at": "zone-boundary point k = (0.5, 0.5, −0.5)", "distance_to_the_next_valence_band_eV": 0.16}, "structure": {"cell": {"a": 5.648, "b": 5.617, "c": 11.442, "beta": 100.63}, "sites": [["Tl", "4i", 0.1884, 0, 0.3945], ["Sr", "2a", 0, 0, 0], ["Nb", "4i", 0.4152, 0, 0.8145], ["O", "2b", 0, 0.5, 0], ["O", "4i", 0.3798, 0, 0.6497], ["O", "8j", 0.1907, 0.2523, 0.8325]], "relaxed_in": "r²SCAN+rVV10", "starting_structure": "a calculated one from the Alexandria database"}, "ground_state": {"method": "r²SCAN+rVV10", "program": "dft", "energy_above_hull_meV_per_atom": 0, "magnetic_order": "none"}, "notes_on_the_results": {"notes": ["Electrons, whose edge lies at Γ: 0.39 mₑ along a, 0.45 along b and 6400 normal to the ab plane, with a harmonic mean of 0.62. Their density-of-states mass, with all bands and valleys, is 1.35 mₑ. At the edge's own wavevector, the next band lies 0.10 eV higher. Among the states within 0.1 eV of the edge, that vertical distance falls to about 0.09 eV."]}, "run_times": {"this_property": ["r²SCAN+rVV10 single point with band energies, 5 runs (12 atoms, 48 k-points): from 9 s (bands at 82 k-points) to 25 s (bands at 320 k-points) on 16 vCPUs (Intel Xeon), summing to 88 s.", "BoltzTraP2, band interpolation and Boltzmann transport (12 atoms, 4 bands, 598 irreducible k-points): 4 s on 4 vCPUs (AMD EPYC).", "Together these used 24 vCPU-minutes."]}}